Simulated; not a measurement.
{"formula": "Ba2PdCl6", "space_group": "P2_1/c", "property": "electric field gradients and quadrupole couplings", "method": {"name": "r²SCAN+rVV10", "program": "dft", "known_error": "In our tests on 74 crystals, 83 quadrupole couplings of various elements lay typically 10% from the measured ones, and within 25% four times in five, though small ones can be far off."}, "notes": ["The gradients are for atoms at rest. Vzz is the tensor's principal value of largest size. A coupling is the size of eQVzz/h, for the isotope's tabulated quadrupole moment Q (Stone, IAEA, INDC(NDS)-0833, 2021). A site's number counts its element's sites in the structure's order.", "The remaining notes are on the crystal's structure and ground state.", "In our tests on compounds of Rh, Ir, Pd, Pt or Au with oxygen or a halogen, the gap in r²SCAN+rVV10 was typically 30 to 50% narrower than HSE06's, which may itself be too wide."], "values": {"sites": {"Ba": {"Vzz_1e21_V_per_m2": 6.06, "asymmetry": 0.44, "isotope": "137Ba", "quadrupole_coupling_size_MHz": 34.6, "highest_NQR_line_MHz": 17.8}, "Pd": {"Vzz_1e21_V_per_m2": null}, "Cl1": {"Vzz_1e21_V_per_m2": 16.7, "asymmetry": 0.06, "Vzz_axis": "towards a neighbouring Pd", "isotope": "35Cl", "quadrupole_coupling_size_MHz": 33.0, "highest_NQR_line_MHz": 16.5}, "Cl2": {"Vzz_1e21_V_per_m2": 16.8, "asymmetry": 0.04, "Vzz_axis": "towards a neighbouring Pd", "isotope": "35Cl", "quadrupole_coupling_size_MHz": 33.1, "highest_NQR_line_MHz": 16.6}, "Cl3": {"Vzz_1e21_V_per_m2": -2.46, "asymmetry": 0.45, "Vzz_axis": "at 80° to its shortest bond (to Ba)", "isotope": "35Cl", "quadrupole_coupling_size_MHz": 4.86, "highest_NQR_line_MHz": 2.51}}}, "structure": {"cell": {"a": 9.343, "b": 6.056, "c": 8.857, "beta": 90.59}, "sites": [["Ba", "4e", 0.2739, 0.0699, 0.6274], ["Pd", "2a", 0, 0, 0], ["Cl", "4e", 0.0351, 0.1905, 0.3505], ["Cl", "4e", 0.2412, 0.58, 0.4799], ["Cl", "4e", 0.4197, 0.0834, 0.3238]], "relaxed_in": "r²SCAN+rVV10", "starting_structure": "a calculated one from the Open Quantum Materials Database"}, "ground_state": {"method": "r²SCAN+rVV10", "program": "dft", "energy_above_hull_meV_per_atom": 13, "magnetic_order": "none"}, "notes_on_the_results": {"notes": ["In 10²¹ V/m², Vzz comes out as −19.0 (asymmetry 0.05) at Pd. That isn't given as a value, since it's what is left of large parts that cancel, on which our codes have disagreed.", "By Löwdin's projections, Cl1's p orbital along the axis of Vzz holds 1.63 electrons, and the two across it 1.89 each on average; Cl2's p orbital along the axis of Vzz holds 1.63 electrons, and the two across it 1.88 each on average; Cl3's p orbital along the axis of Vzz holds 1.88 electrons, and the two across it 1.81 each on average. These counts move charge from anions to cations, so they compare only between sites with like neighbours, and to about 0.03 electron. In our tests such counts followed large changes of a gradient, but not always those of about 10%."]}, "run_times": {"this_property": ["r²SCAN+rVV10 single point with electric field gradients (18 atoms, 72 k-points): 32 s on 16 vCPUs (Intel Xeon).", "r²SCAN+rVV10 single point (18 atoms, 72 k-points): 21 s on 16 vCPUs (Intel Xeon).", "Together these used 14 vCPU-minutes."]}}